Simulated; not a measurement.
{"formula": "Y2TiNi3Ge4", "space_group": "P-4m2", "property": "band gap", "method": {"name": "HSE06, without phonons or spin–orbit coupling", "program": "dft", "known_error": "In our tests HSE06 closed several narrow gaps, of up to 0.3 eV, and an optical one of 0.75 eV. A zero can also be false where the real crystal has a lower symmetry."}, "structure": {"cell": {"a": 4.016, "c": 10.304}, "sites": [["Y", "2g", 0, 0.5, 0.2645], ["Ti", "1a", 0, 0, 0], ["Ni", "1b", 0.5, 0.5, 0], ["Ni", "2g", 0, 0.5, 0.6208], ["Ge", "1c", 0.5, 0.5, 0.5], ["Ge", "1d", 0, 0, 0.5], ["Ge", "2g", 0, 0.5, 0.8503]], "relaxed_in": "r²SCAN", "starting_structure": "a calculated one from the Alexandria database"}, "values": {"band_gap_eV": 0.0}, "ground_state": {"method": "r²SCAN", "program": "dft", "energy_above_hull_meV_per_atom": 61, "band_gap_eV": 0.0, "magnetic_order": "none"}, "run_times": {"this_property": ["HSE06 single point with band energies (10 atoms, 147 k-points, bands at 11 k-points): 51 s on 16 vCPUs (AMD EPYC)."]}}